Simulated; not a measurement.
{"formula": "Hf4CoGe", "space_group": "I422", "property": "electric field gradients and quadrupole couplings", "method": {"name": "r²SCAN", "program": "dft", "known_error": "In our tests on 74 crystals, none a known magnet or with a U, 83 quadrupole couplings lay typically 10% from the measured ones, but small ones can be far off, and in four salts with nearly degenerate d orbitals Fe's Mössbauer splittings were mostly 1.6 to 3 times too large."}, "notes": ["The gradients are for atoms at rest. Vzz is the tensor's principal value of largest size. A coupling is the size of eQVzz/h, for the isotope's tabulated quadrupole moment Q (Stone, IAEA, INDC(NDS)-0833, 2021).", "Spin–orbit coupling is left out, which can move the gradients at and beside Hf. In our tests it moved some heavy elements' by next to nothing, and Bi's in Bi₂Se₃ by over half.", "The gradients are those of the magnetic state, whose order, uneven filling of the orbitals or slight distortion can give a site a gradient or an asymmetry that the structure's symmetry forbids. Where it makes a site's atoms differ, the largest is given. An NQR line leaves out the hyperfine field of that order, which would split it.", "The remaining notes are on the crystal's structure and ground state.", "r²SCAN puts the magnetic metals Cr, Fe and Co too low in energy beside many of their compounds, so one that has been made can seem unstable, most of all where that element is among its competing phases.", "r²SCAN can give a metal moments that are too large, or that the real one lacks, and can choose the wrong order."], "caution": "Some of these results are doubtful; see the notes after them.", "values": {"sites": {"Hf": {"Vzz_1e21_V_per_m2": 13.6, "asymmetry": 0.15, "isotope": "177Hf", "quadrupole_coupling_size_MHz": 1105, "highest_NQR_line_MHz": 236}, "Co": {"Vzz_1e21_V_per_m2": -0.14, "asymmetry": 0.02, "Vzz_axis": "along c (towards a neighbouring Ge)", "isotope": "59Co", "quadrupole_coupling_size_MHz": 1.38, "highest_NQR_line_MHz": 0.295}, "Ge": {"Vzz_1e21_V_per_m2": 6.14, "asymmetry": 0.01, "isotope": "73Ge", "quadrupole_coupling_size_MHz": 29.1, "highest_NQR_line_MHz": 4.85}}}, "structure": {"cell": {"a": 6.449, "c": 5.38}, "sites": [["Hf", "8j", 0.1616, 0.6616, 0.25], ["Co", "2a", 0, 0, 0], ["Ge", "2b", 0, 0, 0.5]], "relaxed_in": "r²SCAN", "starting_structure": "a calculated one from the Open Quantum Materials Database"}, "ground_state": {"method": "r²SCAN", "program": "dft", "energy_above_hull_meV_per_atom": 82, "magnetic_order": "antiferromagnetic"}, "notes_on_the_results": {"notes": ["By Löwdin's projections, Co's d orbitals hold 7.81 electrons, and dxy + dx²−y² − (dxz + dyz)/2 − dz² is +0.06, with z along the axis of Vzz. These counts move charge from anions to cations, so they compare only between sites with like neighbours, and to about 0.03 electron. A positive imbalance makes Vzz more positive, but uneven p orbitals, which aren't counted, often outweigh it.", "At Hf and Ge, a coarser mesh of k-points may change the gradient by up to a quarter, or by 0.04 × 10²¹ V/m² where it is small.", "The remaining notes are on the crystal's structure and ground state.", "Another structure of this formula, one from Alexandria in space group P4/mcc, lies 13 meV per atom below the crystal."]}, "run_times": {"this_property": ["r²SCAN single point with electric field gradients, 2 runs (24 atoms, spin-polarised): 1.7 min (192 k-points) and 4.5 min (432 k-points) on 16 vCPUs (Intel Xeon).", "r²SCAN single point (24 atoms, 192 k-points, spin-polarised): 76 s on 16 vCPUs (AMD EPYC).", "Together these used 2.0 vCPU-hours."]}}